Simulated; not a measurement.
{"material": "amorphous In₈₅Ge₁₅ oxide", "nominal_atomic_percent": {"Ge": 5.83, "In": 33.01, "O": 61.17}, "how_its_cells_were_made": "The learned potential PET-MAD-S 1.6 cooled 6 melts of about 103 atoms (starting temperature 2900 to 3500 K) at 65 to 210 K/ps, with its pressure corrected to DFT's, to 45% of their starting temperature, and then to 300 K in a few ps. VASP, in r²SCAN+rVV10 without spin, then relaxed each glass's atoms and volume at 0 K. Springs kept the hot anions from pairing. So fast a quench leaves more disorder than a real glass has, and the composition may really crystallise or unmix.", "cell": "Number 3 of 6. One cell's values scatter about the glass's.", "atoms_in_the_cell": {"Ge": 6, "In": 34, "O": 63}, "structure": {"method": "A learned potential's quench, last relaxed in r²SCAN+rVV10 by our DFT code.", "cubic_cell_side_angstrom": 11.044, "positions_angstrom": {"Ge": [[10.44, 3.49, 10.14], [6.83, 0.21, 10.58], [9.63, 9.79, 5.88], [2.32, 6.93, 6.01], [5.83, 7.86, 3.9], [7.33, 4.98, 3.45]], "In": [[6.02, 8.18, 0.38], [5.28, 2.19, 3.66], [0.12, 6.52, 8.61], [6.56, 10.59, 5.08], [2.84, 1.83, 6.4], [8.91, 1.01, 7.91], [4.39, 10.59, 2.04], [4.96, 4.82, 0.97], [7.9, 3.41, 1.0], [2.54, 4.26, 3.82], [1.58, 5.74, 0.53], [5.5, 2.97, 9.12], [5.15, 5.67, 6.19], [9.34, 8.81, 9.89], [9.41, 6.4, 0.92], [8.95, 1.76, 4.43], [9.13, 9.56, 2.57], [2.25, 3.9, 8.82], [3.81, 10.66, 9.36], [3.47, 9.93, 5.64], [6.52, 9.07, 7.86], [1.3, 0.55, 3.25], [0.99, 9.82, 8.06], [7.63, 3.7, 6.74], [10.83, 3.45, 2.63], [8.34, 6.89, 6.16], [7.24, 5.79, 9.52], [3.63, 7.35, 9.31], [2.85, 2.22, 0.67], [10.87, 4.11, 6.44], [9.92, 0.65, 0.2], [2.95, 7.74, 2.81], [10.69, 6.55, 3.88], [1.39, 9.59, 0.46]], "O": [[4.53, 1.6, 1.8], [10.99, 10.27, 10.03], [3.75, 6.83, 7.31], [11.02, 10.77, 1.78], [8.67, 5.95, 4.27], [0.96, 6.05, 6.75], [9.09, 4.67, 10.46], [3.14, 5.34, 2.04], [2.46, 9.91, 2.49], [4.8, 0.0, 4.07], [10.39, 8.4, 8.08], [7.12, 9.09, 3.66], [5.15, 8.92, 9.47], [2.68, 0.11, 7.71], [10.72, 7.19, 10.55], [9.84, 8.15, 5.37], [2.13, 0.34, 5.1], [7.8, 1.42, 0.31], [10.02, 2.71, 0.82], [5.94, 6.23, 3.28], [7.21, 2.2, 8.08], [3.89, 2.98, 7.86], [0.03, 5.38, 1.86], [6.96, 1.54, 4.77], [5.41, 0.92, 9.78], [4.17, 8.23, 4.53], [2.11, 5.92, 9.53], [2.76, 0.22, 0.06], [2.37, 9.02, 9.52], [10.06, 7.81, 2.35], [6.58, 4.42, 5.1], [7.77, 10.47, 9.24], [5.26, 10.2, 6.72], [2.18, 7.7, 0.9], [11.01, 4.43, 8.7], [9.32, 10.65, 4.33], [5.11, 6.46, 10.63], [1.36, 2.98, 7.12], [3.83, 3.63, 10.57], [9.12, 5.2, 7.03], [1.84, 2.61, 2.46], [8.02, 10.12, 6.6], [2.03, 8.65, 6.49], [6.49, 4.09, 10.62], [4.95, 8.37, 2.16], [6.02, 10.24, 0.71], [8.61, 3.44, 3.15], [3.33, 5.64, 5.18], [7.86, 7.43, 10.8], [1.17, 3.52, 10.72], [9.35, 2.5, 6.35], [6.18, 4.86, 7.91], [7.71, 7.43, 8.16], [10.06, 1.88, 9.44], [8.68, 9.95, 0.6], [10.87, 1.83, 3.9], [7.8, 5.43, 1.72], [1.56, 7.25, 4.28], [6.35, 7.45, 5.7], [0.46, 4.56, 4.41], [6.09, 3.77, 2.47], [10.52, 10.89, 6.93], [3.75, 2.9, 4.81]]}}, "density": {"method": "The volume that VASP's r²SCAN+rVV10 gave after the learned potential's quench.", "known_error": "It was 4% from the measured density (root mean square) in 45 oxide glasses and dense films.", "g_per_cm3": 6.59}, "thermal_conductivity": {"method": "Calculated by the harmonic theory of Allen and Feldman, in r²SCAN+rVV10 without spin, by our plane-wave PAW DFT code. That relaxed the cell's atoms again at its volume, to 0.003 eV/Å, and found its force constants by perturbation theory, at 500 eV and Γ. They were interpolated to 4×4×4 wavevectors, with the long-ranged forces of the Born charges. A mode's diffusivity sums its couplings to the others by the heat flux, and we gave that sum's delta function a Gaussian's standard deviation of 0.98 meV, which is four spacings of the lower half of the modes. The modes have Bose–Einstein statistics, and the structure is frozen at every temperature. Anharmonicity, the long free paths of sound waves, any electrons' heat and a film's interfaces are left out.", "known_error": "It usually reads low, and it failed its check on films. For about 55 bulk oxide glasses at room temperature, it gave a median 0.8 of the measured value, and 0.65 to 1.1 for eight in ten. About a quarter of those were measured as diffusivities, which we multiplied by our own heat capacities. For 19 oxide and nitride films the median was 0.8 too, but that range was 0.5 to 1.6, and it predicted the changes between one laboratory's films no better than assuming none. In–Zn and In–Ga–Zn oxides read 0.45 to 0.75, and no oxide of Hf or Zr could be checked. Other temperatures are nearly unchecked, and the cold values can be much lower still, as Si₃N₄'s was at 100 K.", "at_300_k_w_per_m_k": 0.767, "along_x_y_and_z_at_300_k_w_per_m_k": [0.777, 0.787, 0.738], "by_temperature_w_per_m_k": {"100 K": 0.436, "150 K": 0.569, "200 K": 0.661, "250 K": 0.724, "300 K": 0.767, "400 K": 0.82, "500 K": 0.848, "600 K": 0.865}}, "dielectric_response": {"method": "Perturbation theory in r²SCAN+rVV10 by our DFT code, on a shifted 2×2×2 mesh, with the ions' part from the harmonic modes at Γ. One soft mode can dominate that part in a cell.", "known_error": "These weren't themselves checked against measurements. In 356 oxide cells both constants were a median 2% above those of a method in VASP, whose static constant erred by about 25% against measured oxides. That one was 1.6 to 1.8 times too high for five of nine films with much La or Zr, and only 0.4 to 0.6 of the four highest measured constants, those of Nb₂O₅, SrTa₂O₆, LaLuO₃ and a bismuth borate.", "electronic_dielectric_constant": 4.33, "static_dielectric_constant": 16.5, "mean_born_charges_e": {"Ge": 3.74, "In": 3.26, "O": -2.11}}, "notes_on_the_results": {"remarks": ["1 of the 6 melts showed Bragg peaks at first, and ended amorphous only when cooled again, faster."]}, "run_times": ["r²SCAN+rVV10 relaxation, perturbation theory with a field and Allen–Feldman sums in our DFT code (103 atoms): 743 s on 16 vCPUs (AMD EPYC)."]}